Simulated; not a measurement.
{"formula": "CoPd", "space_group": "R-3m", "property": "Bader charges", "method": {"name": "r²SCAN, with Bader's analysis of the density", "program": "our DFT code", "known_error": "In our tests on over 100 crystals, our DFT code's and VASP's mean charges of an element differed by 0.01 e in the median, and by about 0.3 e at most, in perchlorates, where our DFT code's match a calculation with all the electrons."}, "notes": ["A Bader charge is not an oxidation state: in a salt it's usually smaller, and in an alloy it also counts how the atoms share the space.", "Our own script averages the atoms' charges, and gives any maximum of the density on a bond between two like atoms of a non-metal or metalloid to those atoms.", "Electrons between the atoms, as in an electride, count as an atom's unless the density has a maximum there.", "The remaining notes are on the crystal's structure and ground state.", "r²SCAN puts the magnetic metals Cr, Fe and Co too low in energy beside many of their compounds, so one that has been made can seem unstable, most of all where that element is among its competing phases.", "r²SCAN can give a metal moments that are too large, or that the real one lacks, and can choose the wrong order."], "structure": {"cell": {"a": 2.658, "c": 12.847}, "sites": [["Co", "3a", 0, 0, 0], ["Pd", "3b", 0, 0, 0.5]], "relaxed_in": "r²SCAN", "starting_structure": "a calculated one from the Materials Project"}, "values": {"mean_charges_e": {"Co": 0.3, "Pd": -0.3}, "mean_basin_volumes_Å3": {"Co": 11.4, "Pd": 14.8}}, "ground_state": {"method": "r²SCAN", "program": "our DFT code", "energy_above_hull_meV_per_atom": 128, "magnetic_order": "ferromagnetic"}, "notes_on_the_results": {"notes": ["The remaining notes are on the crystal's structure and ground state.", "Another structure of this formula, one built by analogy with a form of CoPt, in space group P4/mmm, lies 50 meV per atom below the crystal."]}, "run_times": {"this_property": ["Our DFT code, r²SCAN single point with Bader charges (2 atoms, 8,788 k-points, spin-polarised): 45 s on 4 vCPUs (AMD EPYC)."]}}